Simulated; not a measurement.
{"formula": "LiCe3SiS7", "space_group": "P6_3", "property": "refractive index and optical absorption", "method": {"name": "r²SCAN by independent particles, moved to HSE06's gap, without excitons, local fields, phonons or spin–orbit coupling", "program": "dft", "known_error": "We have no test on magnets, and in our tests on 54 other crystals with direct gaps over 1.2 eV, it missed the refractive index measured below the gap by 3% on average."}, "notes": ["Spin–orbit coupling, which is left out, splits a partly filled f shell, and may change the gap and this spectrum markedly.", "The onsets share the error of HSE06's gap. We have no test on such magnets, and in our tests on 44 magnetic insulators of 3d metals HSE06 missed the measured gap by 0.7 eV on average.", "The remaining notes are on the crystal's structure and ground state.", "r²SCAN leaves the 4f electron of trivalent Ce at the Fermi level, which can make an insulator a metal. A partly filled 4f shell has several states in r²SCAN, and a calculation can end in one that is up to 0.1 eV per atom above the lowest.", "r²SCAN can choose the wrong magnetic order, or give one to a crystal that really has none."], "caution": "Some of these results are doubtful; see the notes after them.", "structure": {"cell": {"a": 10.262, "c": 5.77}, "sites": [["Li", "2a", 0, 0, 0], ["Ce", "6c", 0.1257, 0.3576, 0.2623], ["Si", "2b", "1/3", "2/3", 0.8479], ["S", "2b", "1/3", "2/3", 0.4839], ["S", "6c", 0.0842, 0.2425, 0.7432], ["S", "6c", 0.1139, 0.5892, 0.9874]], "relaxed_in": "r²SCAN", "starting_structure": "a guess, made by putting other elements into another crystal's structure, and relaxing or resizing it with learned potentials"}, "values": {"refractive_index_at_long_wavelengths": 2.31, "electronic_permittivity": 5.34, "refractive_index_at_589_nm": 2.39, "refractive_index_at_589_nm_by_polarisation": {"across c": 2.39, "along c": 2.4}, "birefringence_at_long_wavelengths": 0.001, "birefringence_at_589_nm": 0.005, "abbe_number": 20, "onset_of_direct_absorption_at_1_per_μm_eV": 2.93, "onset_above_band_gap_eV": 0.19, "onset_of_direct_absorption_at_10_per_μm_eV": 4.5, "direct_absorption_at_589_nm_per_μm": 0, "efficiency_of_an_ideal_solar_cell_0.5_μm_thick_by_direct_absorption_percent": 4.0}, "ground_state": {"method": "r²SCAN", "program": "dft", "energy_above_hull_meV_per_atom": 0, "magnetic_order": "ferromagnetic", "kind_of_order_is_decided_in_this_method": false}, "notes_on_the_results": {"notes": ["Every transition is moved up by 2.06 eV, which makes the least direct gap 2.91 eV, as in HSE06. The band gap in HSE06 is 2.74 eV, and without phonons nothing is absorbed between the two.", "The transition across r²SCAN's least direct gap, at K, is weak: its Kane energy 2|p|²/m is 0.02 eV, as a mean over polarisations (0.01 across c and 0.04 along c). That is summed over the 3 transitions within about 0.03 eV of the lowest. The first transition at that point whose mean Kane energy is 1 eV or more lies 2.15 eV higher.", "The polarisations' onsets lie close together: their spread, from where one reaches 1 per μm to where all do, is 0.06 eV.", "Up to 10 eV, the mean ε₂, smoothed by 0.1 eV, has peaks of 0.50 at 3.1 eV and 10 at 8.0 eV.", "Sunlight (AM1.5G) offers 3.6 mA/cm² above the band gap of 2.74 eV, of which a film 500 nm thick on a mirror, with no reflection at its front, absorbs 1.8 by direct transitions. With only the radiative loss of a perfect absorber with that gap, a film's efficiency would be 4.0%. That is as uncertain as the absorption near the edge.", "The shift exceeds the gap that it corrects, so the strength of the absorption near the edge is uncertain. Where that absorption is strong, the index is uncertain too, even at long wavelengths. In a magnet one shift for all transitions is crude, and those within an ion's own shell, which colour many such crystals, are missing. r²SCAN misplaces the f levels of Ce, so the transitions from or to them are unreliable.", "The remaining notes are on the crystal's structure and ground state.", "The magnetic order is undecided, since the lowest states are too close to rank with confidence.", "The magnetic order is in doubt, since the runs that ranked the orders may have filled the orbitals differently.", "Beside the open 4f shell of trivalent Ce, the gap in r²SCAN usually opens at the 4f levels, and one of this size was typically a third of HSE06's in our tests."]}, "run_times": {"this_property": ["HSE06 single point with band energies (24 atoms, 16 k-points, bands at 3 k-points, spin-polarised): 39 min on 16 vCPUs (Intel Xeon).", "r²SCAN single point with independent-particle optics, 2 runs (24 atoms, 128 k-points, spin-polarised): 26 min (1 k-point for the optics, 107 empty bands) and 76 min (171 empty bands, k·p interpolation between the k-points) on 16 vCPUs (Intel Xeon).", "Together these used 38 vCPU-hours."]}}